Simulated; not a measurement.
{"formula": "MnCr2SbO8", "space_group": "Cmmm", "property": "plasma frequency and Fermi velocity", "method": {"name": "r²SCAN+U (U = 1.7 eV on Mn and 1 eV on Cr)", "program": "The DFT code and BoltzTraP2 26.3.1", "known_error": "In our tests on 28 metals, its plasma frequencies missed the measured ones by 13% in the median and were mostly too high, most of all in the magnets Fe and FeSn, at 1.7 and 2.6 times the measured."}, "notes": ["BoltzTraP2 interpolated the bands from 704 irreducible k-points. The sums over the Fermi surface are at 300 K, without spin–orbit coupling. The plasma frequency is Drude's, unscreened. All electrons are taken to have one mean free path λ, which isn't calculated. Correlations that make electrons heavier are left out.", "These figures depend on the U, and this method can leave a real Mott insulator metallic.", "These are the figures of the magnetic order that is given, and can change much with that order.", "The remaining notes are on the crystal's structure and ground state.", "r²SCAN+U can choose the wrong magnetic order, or give one to a crystal that really has none."], "caution": "The crystal's structure or ground state is in some doubt; see the notes after the results.", "structure": {"cell": {"a": 6.327, "b": 6.399, "c": 5.967}, "sites": [["Mn", "2a", 0, 0, 0], ["Cr", "4l", 0, 0.5, 0.2414], ["Sb", "2d", 0, 0, 0.5], ["O", "4g", 0.3016, 0, 0], ["O", "4h", 0.3088, 0, 0.5], ["O", "8n", 0, 0.1946, 0.2406]], "relaxed_in": "r²SCAN+U (U = 1.7 eV on Mn and 1 eV on Cr)", "starting_structure": "a calculated one from the Alexandria database"}, "values": {"plasma_frequency_eV": 1.05, "rms_fermi_velocity_1e5_m_per_s": 1.69, "resistivity_times_mean_free_path_1e-16_ohm_m2": 82.0, "lowest_plasma_frequency_eV": 0.64, "highest_plasma_frequency_eV": 1.34, "resistivity_times_mean_free_path_along_best_axis_1e-16_ohm_m2": 51.1, "resistivity_times_mean_free_path_along_worst_axis_1e-16_ohm_m2": 182, "spin_polarisation_of_current_percent": 100}, "ground_state": {"method": "r²SCAN+U", "program": "dft", "energy_above_hull_meV_per_atom": 19, "magnetic_order": "ferrimagnetic", "kind_of_order_is_decided_in_this_method": false}, "notes_on_the_results": {"notes": ["The plasma frequency is 1.34 eV along b, 1.04 along c and 0.64 along a, with a root mean square of 1.05.", "The resistivity times λ is 51.1 × 10⁻¹⁶ Ω m² along b, 86.5 along c and 182 along a, with a harmonic mean of 82.0.", "The mean plasma frequency is 1.05 eV for the majority spin and 0.00 eV for the minority spin, which add in squares. In these sums the two spins have 0.15 and 0.00 states per eV and atom. With one relaxation time, the current's spin polarisation is 100%, in favour of the majority spin.", "The remaining notes are on the crystal's structure and ground state.", "The magnetic order is undecided, since the lowest states are too close to rank with confidence.", "The ground state's Fermi level lies about 0.7 eV below a gap of about 0.4 eV, with 1 hole between them for every 12 atoms.", "The crystal comes out as a metal with its U, which suits insulators: a U favours moments, and an order of charges or orbitals that would open a gap can be missed."]}, "run_times": {"this_property": ["r²SCAN+U single point with band energies, 5 runs (12 atoms, 768 k-points, spin-polarised): from 18 s (bands at 123 k-points) to 33 s (bands at 704 k-points) on 16 vCPUs (AMD EPYC), summing to 2.2 min.", "BoltzTraP2, band interpolation and Boltzmann transport, 3 runs (12 atoms, 4 bands): from 2 s (123 irreducible k-points) to 4 s (704 irreducible k-points) on 4 vCPUs (AMD EPYC), summing to 8 s.", "Together these used 36 vCPU-minutes."]}}